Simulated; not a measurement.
{"material": "Hf0.5Zr0.5O2 with Ba on 3.12% of the cation sites and compensating vacancies on 1.56% of the O sites, as a (111) film at -2% biaxial strain", "wanted": "its permittivity, stiffness and piezoelectric constants", "series": ["Hf0.5Zr0.5O2 with 1 X on cation sites and 1 anion vacancy, in a cell of 32 formula units, as a (111) film at -2% strain: the element X changes", "Hf0.5Zr0.5O2 with 1 Ba on cation sites and 1 anion vacancy, in a cell of 32 formula units, as a (111) film: the strain changes", "Fluorite oxides with 1 Ba on cation sites and 1 anion vacancy, in a cell of 32 formula units, as a (111) film at -2% strain: the host changes", "Hf0.5Zr0.5O2 with n Ba on cation sites and n anion vacancies, in a cell of 32 formula units, as a (111) film at -2% strain: the number n changes"], "method": "Plane-wave PAW DFT in our DFT code, at 0 K, in a neutral periodic cell of 32 formula units, Zr16Hf15BaO63, with a smooth cutoff centred at 570 eV (510 in HSE06). Structures were searched with the learned potential PET-MAD, and relaxed on the forces of r²SCAN+rVV10. The cations are in one fixed quasi-random arrangement. Vacancies and guest anions are on the lowest sites that a search of each stress-free phase found. The search for the tetragonal phase leans against forms in which Hf and Zr lose their eighth bond, so such a form can lie lower. The film is a bulk cell with no surfaces, whose plane is held at this strain from the same composition's stress-free polar phase (positive is tensile). It can stretch and shear out of that plane. The other phases are clamped to that plane, each in the lowest of the orientations that fit it best. One that wasn't found may last in an orientation that fits less well. Values in r²SCAN, PBEsol and LDA are each relaxed again in that functional, on its own lattice. Gaps are between the last filled and the first empty level on four k-points that include Γ, after a search for lower electronic states, and HSE06's are on the r²SCAN+rVV10 structures. Optical permittivities and Born charges are by perturbation theory, on k-points that our DFT code refines. The ions' harmonic response, the stiffness and the Berry phases are by finite differences on the k-point (¼, ¼, ¼).", "definitions": "Permittivities are relative and at fixed strain, stiffnesses are at fixed field, and piezoelectric constants are the proper ones. All are those of one domain, with no part from moving walls, hopping defects or a change of phase. Axes 1, 2 and 3 are x, y and z, which lie along or near each cell's a, b and c. In the polar phase a is the long axis, and c points along the polarisation as counted from the fluorite structure. The tetragonal phase has a cell like the fluorite's, and its fourfold axis is that of its largest shift, which is usually a. d33f is along the normal of the film, with the plane across it clamped. A mean is a third of the trace. Stiffnesses are the slopes of the stress in the strained state, and C13 is that of σ3. The effective polar frequency is that at which one vibration with all the Born charges' strength would give the ions' part of the permittivity. The shifts are means along axis 3, for a field or a strain along it, and linearity is tested only there. Coordinations are Hoppe's effective ones.", "known_errors": ["Mean errors of r²SCAN+rVV10 against measurements at room temperature, with marks that were set beforehand: monoclinic and polar fluorites' static permittivity, 17% on 4 values (mark 25%); bulk yttria-stabilised zirconia's static permittivity, 21% on 4 values (mark 20%) and 44% on 1 change with doping, which misses; doped tetragonal and cubic films' static permittivity, 41% on 6 values (mark 25%), which misses; yttria-stabilised zirconia's optical permittivity, 9% on 1 value (mark 10%).", "For HfO2 and its alloys alone, the sizes were off by these amounts: static permittivity −31 to +145% (8 values).", "For ZrO2 and its alloys alone, the sizes were off by these amounts: static permittivity −11 to +27% (6 values); optical permittivity +9% (1 value).", "Laboratories differ by up to about half on these permittivities. Stiffnesses, piezoelectric constants, strained films and uncompensated vacancies weren't checked against measurements.", "Against denser k-meshes, in one or two doped cells, the semilocal permittivities, stiffnesses and e33 moved by 0.2% at most, and the shears' e by under 2%, but the one k-point splits tetragonal HfO2's two equal principal values by up to 6%.", "In 16 polar cells VASP, along our DFT code's patterns of shifts, differed on average by 2.9% in the ions' part of ε33, 3.7% in e33 and 0.6% in C33.", "In 3 doped hafnias, the standard deviation between two or three quasi-random arrangements was 0 to 2% in the monoclinic phase's mean static permittivity, 1 to 5% in the polar one's, 18 to 39% in the tetragonal one's and 7 to 43% in e33.", "In 5 doped zirconias, the standard deviation between two or three quasi-random arrangements was 0 to 1% in the monoclinic phase's mean static permittivity, 1 to 10% in the polar one's, 2 to 7% in the tetragonal one's and 3 to 32% in e33."], "doubts": ["Some of these results are doubtful; see the notes after them."], "phases": {"polar orthorhombic (Pca2₁)": {"mean_static_permittivity": {"r²SCAN+rVV10": 22.3, "r²SCAN": 22.9, "PBEsol": 23.5, "LDA": 22.3}, "static_permittivity_normal_to_the_film": {"r²SCAN+rVV10": 23.6, "r²SCAN": 24.5, "PBEsol": 25.0, "LDA": 23.4}, "static_permittivity_11_22_33": {"r²SCAN+rVV10": [19.5, 22.6, 24.7], "r²SCAN": [20.0, 23.6, 25.2], "PBEsol": [20.6, 24.5, 25.5], "LDA": [19.5, 23.0, 24.6]}, "mean_optical_permittivity": {"r²SCAN+rVV10": 4.89, "r²SCAN": 4.87, "PBEsol": 5.32, "LDA": 5.33}, "e33_C_per_m2": {"r²SCAN+rVV10": -2.13, "r²SCAN": -1.82, "PBEsol": -2.03, "LDA": -2.45}, "e31_C_per_m2": {"r²SCAN+rVV10": -1.28, "r²SCAN": -1.44, "PBEsol": -1.23, "LDA": -1.06}, "e32_C_per_m2": {"r²SCAN+rVV10": -2.02, "r²SCAN": -1.97, "PBEsol": -1.96, "LDA": -2.01}, "e15_C_per_m2": {"r²SCAN+rVV10": -0.16, "r²SCAN": -0.2, "PBEsol": -0.16, "LDA": -0.1}, "e24_C_per_m2": {"r²SCAN+rVV10": 0.65, "r²SCAN": 0.67, "PBEsol": 0.7, "LDA": 0.7}, "d33f_pm_per_V": {"r²SCAN+rVV10": -3.84, "r²SCAN": -4.21, "PBEsol": -3.93, "LDA": -3.66}, "C11_C22_C33_GPa": {"r²SCAN+rVV10": [417, 374, 361], "r²SCAN": [400, 376, 372], "PBEsol": [398, 360, 349], "LDA": [428, 374, 348]}, "C23_C13_C12_GPa": {"r²SCAN+rVV10": [122, 129, 166], "r²SCAN": [125, 124, 156], "PBEsol": [121, 128, 161], "LDA": [123, 141, 179]}, "C44_C55_C66_GPa": {"r²SCAN+rVV10": [93, 97, 128], "r²SCAN": [90, 90, 123], "PBEsol": [86, 90, 121], "LDA": [91, 99, 129]}, "gap_eV": {"r²SCAN+rVV10": 4.33, "r²SCAN": 4.34, "PBEsol": 3.79, "LDA": 3.77, "HSE06": 5.41}, "lattice_constants_A": {"r²SCAN+rVV10": [5.225, 5.007, 5.051], "r²SCAN": [5.239, 5.021, 5.07], "PBEsol": [5.215, 5.004, 5.047], "LDA": [5.172, 4.965, 5.0]}, "what_explains_them_in_r²SCAN+rVV10": {"angles_deg": [88.6, 88.7, 88.6], "volume_per_cation_site_A3": 33.01, "density_g_per_cm3": 8.305, "by_element": {"Ba": {"coordination": 6.9, "bond_A": 2.579, "bader_charge_e": 1.52, "mean_born_charge_e": 2.88, "shift_against_O_pm_per_MV_per_cm": 0.39, "shift_against_O_pm_per_percent_of_strain": -1.27}, "Hf": {"coordination": 6.7, "bond_A": 2.115, "bader_charge_e": 2.72, "mean_born_charge_e": 5.24, "shift_against_O_pm_per_MV_per_cm": 0.82, "shift_against_O_pm_per_percent_of_strain": -1.38}, "Zr": {"coordination": 6.7, "bond_A": 2.131, "bader_charge_e": 2.68, "mean_born_charge_e": 5.31, "shift_against_O_pm_per_MV_per_cm": 0.83, "shift_against_O_pm_per_percent_of_strain": -1.46}, "O": {"coordination": 3.3, "bond_A": 2.123, "bader_charge_e": -1.35, "mean_born_charge_e": -2.64}}, "mean_stress_in_the_plane_GPa": -8.3, "anions'_mean_polar_shift_A": 0.305, "vacancies'_and_guest_anions'_sites": [{"what": "anion vacancy", "bonded_sites": ["Ba", "Hf", "Zr"], "nearest_dopant_A": 2.1}], "effective_polar_frequency_per_cm": 315, "ions'_part_of_the_permittivity_33": {"linear": 19.9, "between fields of ±1 MV/cm": 19.9}, "with_the_ions_clamped": {"e33_C_per_m2": 0.59, "C33_GPa": 444}, "ions'_part_of_e33_C_per_m2": {"linear": -2.72, "between strains of ±0.5%": -2.72}}}, "tetragonal (P4₂/nmc)": {"orientation": "It has its fourfold axis at about 55° to the film's normal.", "mean_static_permittivity": {"r²SCAN+rVV10": 27.8, "r²SCAN": 29.0, "PBEsol": 29.3, "LDA": 29.2}, "static_permittivity_normal_to_the_film": {"r²SCAN+rVV10": 29.6, "r²SCAN": 28.6, "PBEsol": 28.2, "LDA": 31.6}, "static_permittivity's_principal_values": {"r²SCAN+rVV10": [19.7, 29.7, 34.0], "r²SCAN": [18.7, 30.0, 38.5], "PBEsol": [19.8, 29.9, 38.2], "LDA": [22.6, 31.4, 33.4]}, "mean_optical_permittivity": {"r²SCAN+rVV10": 4.84, "r²SCAN": 4.76, "PBEsol": 5.2, "LDA": 5.32}, "gap_eV": {"r²SCAN+rVV10": 4.49, "r²SCAN": 4.45, "PBEsol": 3.92, "LDA": 3.96, "HSE06": 5.63}, "lattice_constants_A": {"r²SCAN+rVV10": [5.119, 5.107, 5.186], "r²SCAN": [5.14, 5.145, 5.242], "PBEsol": [5.122, 5.128, 5.208], "LDA": [5.069, 5.05, 5.092]}, "share_of_Hf_and_Zr_with_eight_bonds_of_those_that_vacancies_allow": {"r²SCAN+rVV10": 0.33, "r²SCAN": 0.22, "PBEsol": 0.22, "LDA": 0.52}, "what_explains_them_in_r²SCAN+rVV10": {"angles_deg": [86.0, 88.4, 88.7], "volume_per_cation_site_A3": 33.79, "density_g_per_cm3": 8.112, "by_element": {"Ba": {"coordination": 8.1, "bond_A": 2.616, "bader_charge_e": 1.53, "mean_born_charge_e": 2.79, "shift_against_O_pm_per_MV_per_cm": 0.43}, "Hf": {"coordination": 6.6, "bond_A": 2.128, "bader_charge_e": 2.72, "mean_born_charge_e": 5.2, "shift_against_O_pm_per_MV_per_cm": 0.59}, "Zr": {"coordination": 6.5, "bond_A": 2.136, "bader_charge_e": 2.69, "mean_born_charge_e": 5.32, "shift_against_O_pm_per_MV_per_cm": 0.6}, "O": {"coordination": 3.3, "bond_A": 2.136, "bader_charge_e": -1.36, "mean_born_charge_e": -2.63}}, "mean_stress_in_the_plane_GPa": -2.3, "anions'_mean_tetragonal_shift_along_a_b_c_A": [0.05, 0.01, 0.27], "vacancies'_and_guest_anions'_sites": [{"what": "anion vacancy", "bonded_sites": ["Ba", "Hf", "Hf", "Hf"], "nearest_dopant_A": 2.0}], "effective_polar_frequency_per_cm": 269, "ions'_part_of_the_permittivity_33": {"linear": 15.2, "between fields of ±1 MV/cm": 15.2}}}, "monoclinic (P2₁/c)": {"not_found": "It distorted past our own limits for counting it as that phase. It ended 0.32 Å rms from the pure monoclinic phase, with 2 atoms over 0.7 Å from its sites, and 49% of the way to the tetragonal phase."}}, "changes": {"from": "Hf0.5Zr0.5O2 with Ba on 3.12% of the cation sites and compensating vacancies on 1.56% of the O sites, as a (111) film at 0% biaxial strain", "the polar phase's static permittivity normal to the film": {"r²SCAN+rVV10": 0.3, "r²SCAN": 0.4, "PBEsol": 0.3, "LDA": 0.3, "methods_agree_on_the_sign": "yes"}, "the polar phase's e33, in C/m²": {"r²SCAN+rVV10": -0.58, "r²SCAN": -0.45, "PBEsol": -0.57, "LDA": -0.76, "methods_agree_on_the_sign": "yes"}, "the polar phase's d33 with its plane clamped, in pm/V": {"r²SCAN+rVV10": -1.18, "r²SCAN": -1.24, "PBEsol": -1.34, "LDA": -1.4, "methods_agree_on_the_sign": "yes"}, "the tetragonal phase's static permittivity normal to the film, with its fourfold axis at about 55° to the film's normal": {"r²SCAN+rVV10": -1.9, "r²SCAN": -2.0, "PBEsol": -5.1, "LDA": 0.7, "methods_agree_on_the_sign": "no", "note": "In at least one method the other case's tetragonal cell is far from its pure phase."}}, "r²SCAN+rVV10_structure_of_the_polar_phase": {"cell_A": [[10.447, 0.129, 0.123], [0.114, 10.013, 0.123], [0.114, 0.129, 10.101]], "fractional_positions": {"Ba": "0.0079 0.0377 0.0095", "Hf": "0.9801 0.9899 0.5020; 0.0138 0.7567 0.2515; 0.9822 0.4962 0.5010; 0.0150 0.2579 0.7374; 0.7323 0.7584 0.5010; 0.7271 0.2564 0.4974; 0.5177 0.7568 0.7519; 0.5155 0.7570 0.2514; 0.4888 0.4956 0.9976; 0.4836 0.4929 0.4974; 0.5179 0.2570 0.7473; 0.2638 0.9825 0.2534; 0.2331 0.7552 0.9994; 0.2290 0.7589 0.5018; 0.2539 0.2642 0.9876", "Zr": "0.0127 0.7595 0.7561; 0.9865 0.4822 0.9989; 0.0122 0.2631 0.2731; 0.7660 0.9866 0.7461; 0.7629 0.9846 0.2496; 0.7383 0.7609 0.0027; 0.7657 0.4869 0.7505; 0.7630 0.4897 0.2476; 0.7272 0.2560 0.9996; 0.4818 0.9886 0.9995; 0.4816 0.9881 0.5006; 0.5128 0.2560 0.2499; 0.2631 0.9835 0.7527; 0.2649 0.4920 0.7446; 0.2630 0.4920 0.2456; 0.2366 0.2570 0.4956", "O": "0.8657 0.8515 0.8722; 0.8786 0.8468 0.6228; 0.8701 0.8517 0.3794; 0.8728 0.8362 0.1329; 0.9345 0.5792 0.8167; 0.8140 0.5873 0.5679; 0.9324 0.5834 0.3171; 0.8143 0.5765 0.0621; 0.8735 0.3383 0.8745; 0.8793 0.3528 0.6215; 0.8638 0.3549 0.3793; 0.8873 0.3374 0.1259; 0.9356 0.0817 0.7641; 0.8049 0.0794 0.5466; 0.9382 0.0815 0.3006; 0.7874 0.0842 0.0693; 0.6155 0.8930 0.8759; 0.6292 0.8920 0.6251; 0.6154 0.8902 0.3753; 0.6268 0.8930 0.1270; 0.6840 0.6582 0.8167; 0.5633 0.6589 0.5667; 0.6837 0.6580 0.3198; 0.5661 0.6585 0.0705; 0.6175 0.3941 0.8717; 0.6305 0.3933 0.6229; 0.6144 0.3929 0.3732; 0.6311 0.3928 0.1241; 0.6824 0.1593 0.8137; 0.5595 0.1587 0.5668; 0.6810 0.1604 0.3165; 0.5469 0.1644 0.0610; 0.3714 0.8497 0.8775; 0.3789 0.8494 0.6270; 0.3674 0.8485 0.3776; 0.3833 0.8524 0.1260; 0.4336 0.5883 0.8158; 0.3155 0.5879 0.5649; 0.4316 0.5847 0.3126; 0.3163 0.5834 0.0641; 0.3759 0.3575 0.8680; 0.3834 0.3514 0.6197; 0.3660 0.3543 0.3697; 0.3837 0.3550 0.1187; 0.4254 0.0915 0.8188; 0.3099 0.0846 0.5681; 0.4305 0.0833 0.3149; 0.2896 0.0825 0.0657; 0.1267 0.8821 0.8715; 0.1270 0.8960 0.6248; 0.1156 0.8944 0.3778; 0.1428 0.8723 0.1370; 0.1814 0.6530 0.8225; 0.0648 0.6580 0.5718; 0.1831 0.6573 0.3262; 0.0703 0.6411 0.0781; 0.1240 0.3891 0.8729; 0.1325 0.3921 0.6220; 0.1177 0.4002 0.3743; 0.1305 0.3561 0.1207; 0.1744 0.1548 0.8267; 0.0583 0.1698 0.5437; 0.1838 0.1582 0.3117"}}, "notes_on_the_results": {"doubts": ["In every method the tetragonal cell has distorted with the cell's own period, and only 22 to 52% of the Hf and Zr that could have eight bonds keep them. That can halve its permittivity."]}, "run_times": ["one phase's search with PET-MAD, and its r²SCAN+rVV10 relaxations in our DFT code, 3 runs (95 atoms): 437 to 1,236 s each on 4 vCPUs (AMD EPYC).", "one phase's search with PET-MAD, and its r²SCAN+rVV10 relaxations in our DFT code, 3 runs (95 atoms): 582 to 2,456 s each on 8 vCPUs (AMD EPYC).", "one phase's r²SCAN+rVV10 relaxations in our DFT code as a clamped film, with starts and steps from PET-MAD, 3 runs (95 atoms): 131 to 528 s each on 8 vCPUs (AMD EPYC).", "r²SCAN+rVV10 relaxations and responses to fields and strains, for 2 phases, in our DFT code (95 atoms): 7,682 s on 16 vCPUs (Intel Xeon).", "the phases relaxed again in r²SCAN, in our DFT code, with steps from PET-MAD (95 atoms): 145 s on 8 vCPUs (AMD EPYC).", "r²SCAN relaxations and responses to fields and strains, for 2 phases, in our DFT code (95 atoms): 1,457 s on 16 vCPUs (AMD EPYC).", "the phases relaxed again in PBEsol, in our DFT code, with steps from PET-MAD (95 atoms): 129 s on 8 vCPUs (AMD EPYC).", "PBEsol relaxations and responses to fields and strains, for 2 phases, in our DFT code (95 atoms): 939 s on 16 vCPUs (AMD EPYC).", "the phases relaxed again in LDA, in our DFT code, with steps from PET-MAD (95 atoms): 134 s on 8 vCPUs (AMD EPYC).", "LDA relaxations and responses to fields and strains, for 2 phases, in our DFT code (95 atoms): 2,284 s on 16 vCPUs (Intel Xeon).", "HSE06 single points in our DFT code, with a search for lower electronic states (95 atoms): 22 s on one H100."]}